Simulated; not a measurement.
{"formula": "C24H30N4NiO2", "space_group": "P-1", "property": "Bader charges", "method": {"name": "r²SCAN+rVV10, with Bader's analysis of the density", "program": "our DFT code", "known_error": "In our tests on over 100 crystals, our DFT code's and VASP's mean charges of an element differed by 0.01 e in the median, and by about 0.3 e at most, in perchlorates, where our DFT code's match a calculation with all the electrons."}, "notes": ["Sites are numbered by element in the order of the structure's list, and are given only where an element's atoms differ by 0.05 e or more.", "A Bader charge is not an oxidation state: in a salt it's usually smaller, and in an alloy it also counts how the atoms share the space.", "Our own script averages the atoms' charges, and gives any maximum of the density on a bond between two like atoms of a non-metal or metalloid to those atoms.", "The remaining notes are on the crystal's structure and ground state.", "In a crystal of molecules, the gap in r²SCAN+rVV10 was typically 35 to 45% narrower than by G₀W₀ in our tests."], "structure": {"cell": {"a": 5.976, "b": 9.232, "c": 10.243, "alpha": 81.23, "beta": 77.52, "gamma": 82.41}, "sites": [["N", "2i", 0.2381, 0.8419, 0.0117], ["N", "2i", 0.3857, 0.8009, 0.8938], ["H", "2i", 0.01, 0.6572, 0.9684], ["H", "2i", 0.0754, 0.4893, 0.5922], ["H", "2i", 0.0935, 0.1744, 0.5108], ["H", "2i", 0.1307, 0.4885, 0.1728], ["H", "2i", 0.1954, -0.0115, 0.564], ["H", "2i", 0.222, 0.7282, 0.3391], ["H", "2i", 0.2749, 0.1801, 0.2093], ["H", "2i", 0.3448, 0.1333, 0.5825], ["H", "2i", 0.3389, 0.2693, 0.8987], ["H", "2i", 0.4246, 0.6231, 0.4992], ["H", "2i", 0.3763, 0.0678, 0.0808], ["H", "2i", 0.4358, 0.2307, 0.3619], ["H", "2i", 0.4703, 0.0192, 0.2362], ["H", "2i", 0.46, 0.399, 0.9638], ["H", "2i", 0.5098, 0.5954, 0.2138], ["Ni", "1a", 0, 0, 0], ["C", "2i", 0.0221, 0.568, 0.7853], ["C", "2i", 0.032, 0.1111, 0.7258], ["C", "2i", 0.1005, 0.6502, 0.8656], ["C", "2i", 0.1359, 0.5564, 0.6529], ["C", "2i", 0.1664, 0.7931, 0.2526], ["C", "2i", 0.1727, 0.1021, 0.5866], ["C", "2i", 0.2971, 0.7711, 0.1244], ["C", "2i", 0.2984, 0.7243, 0.8144], ["C", "2i", 0.3312, 0.6304, 0.6018], ["C", "2i", 0.4123, 0.7133, 0.6804], ["C", "2i", 0.4246, 0.1113, 0.1626], ["C", "2i", 0.4877, 0.333, 0.8812], ["O", "2i", 0.1129, 0.0251, 0.8189]], "relaxed_in": "r²SCAN+rVV10", "starting_structure": "a measured one from the Crystallography Open Database"}, "values": {"mean_charges_e": {"N": -0.86, "H": 0.04, "Ni": 1.01, "C": 0.15, "O": -1.17}, "charges_of_unlike_sites_e": {"C1": -0.04, "C2": 0.75, "C3": -0.03, "C4": -0.05, "C5": -0.01, "C6": -0.04, "C7": 0.56, "C8": 0.44, "C9": -0.06, "C10": -0.04, "C11": 0.34, "C12": -0.02}, "mean_basin_volumes_Å3": {"N": 9.7, "H": 6.8, "Ni": 13.0, "C": 10.4, "O": 13.8}}, "ground_state": {"method": "r²SCAN+rVV10", "program": "our DFT code", "energy_above_hull_meV_per_atom": 182, "magnetic_order": "none"}, "notes_on_the_results": {"notes": ["The remaining notes are on the crystal's structure and ground state.", "Its volume ends 6% smaller than in the measured structure from which it began. The calculation leaves out thermal and zero-point expansion."]}, "run_times": {"this_property": ["Our DFT code, r²SCAN+rVV10 single point with Bader charges (61 atoms, 80 k-points): 34 s on 16 vCPUs (AMD EPYC)."]}}